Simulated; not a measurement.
{"formula": "FeSi2", "space_group": "Cmce", "property": "sound speeds, the Debye temperature, and rough estimates of the thermal conductivity", "method": {"name": "Christoffel's equation for sound, starting from the crystal as relaxed in r²SCAN+rVV10", "program": "dft", "run_in": "r²SCAN+rVV10", "by_quantity": ["Debye temperature, longitudinal speed of sound, transverse speed of sound: r²SCAN+rVV10, from the elastic constants"], "in_general": "The elastic constants, from strained cells in the ground state's own method, give the speeds and the Debye temperature. Cahill's model gives the conductivity of a glass, and Slack's formula a rough one for the crystal, with no scattering calculated and the anharmonicity guessed from Poisson's ratio. In our test on 51 measured crystals, with r²SCAN's elastic constants, Slack's was typically off by a factor of 2.6, either way. The ground state's own program gives the stresses. Our own scripts fit the elastic constants to them, and apply the published formulas."}, "structure": {"cell": {"a": 9.795, "b": 7.694, "c": 7.743}, "sites": [["Fe", "8d", 0.2166, 0, 0], ["Fe", "8f", 0, 0.1929, 0.1875], ["Si", "16g", 0.1267, 0.0446, 0.7269], ["Si", "16g", 0.1283, 0.2264, 0.4503]], "relaxed_in": "r²SCAN+rVV10", "starting_structure": "a measured one from the Crystallography Open Database"}, "values": {"longitudinal_sound_speed_of_a_polycrystal_in_km/s": 8.85, "shear_sound_speed_of_a_polycrystal_in_km/s": 5.41, "Debye_mean_of_the_sound_speeds_in_km/s": 5.97, "highest_sound_speed_in_any_direction_in_km/s": 9.14, "lowest_sound_speed_in_any_direction_in_km/s": 5.25, "acoustic_impedance_of_a_polycrystal_in_MRayl": 45.1, "Debye_temperature_from_the_elastic_constants_in_K": 773, "least_lattice_thermal_conductivity_at_300_K_by_Cahill's_model_in_W/(m_K)": 1.48, "lattice_thermal_conductivity_at_300_K_by_Slack's_formula_in_W/(m_K)": 31.2}, "notes_on_the_results": {"notes": ["Sound, from the elastic constants by the DFT code's r²SCAN+rVV10: in a polycrystal 8.85 km/s lengthwise and 5.41 in shear, from a bulk modulus of 200 GPa, a shear modulus of 149 GPa and a density of 5.10 g/cm³. Its acoustic impedance is 45.1 MRayl.", "The three waves' speeds in km/s are 8.56, 5.33 and 5.25 along a; 9.11, 5.53 and 5.33 along b; 9.04, 5.53 and 5.25 along c. Over all directions they range from 5.25 to 9.14.", "Debye temperature: 773 K, from a mean speed of 5.97 km/s, which is over the single crystal's directions and weights the slowest waves most.", "Cahill's model gives 1.48 W/(m K) at 300 K for the conductivity that its lattice would have as a glass, which is roughly the least that it could have.", "Slack's formula gives 31 W/(m K) at 300 K, for 24 atoms in the primitive cell and a Grüneisen parameter of 1.29, which is only guessed from Poisson's ratio, 0.20. No scattering of phonons was calculated."]}, "run_times": {"this_calculation": ["r²SCAN+rVV10 relaxation in a fixed cell for the elastic constants, 6 runs (24 atoms, 192 k-points, 4 steps): 23 to 82 s each on 16 vCPUs, summing to 4.8 min."]}}